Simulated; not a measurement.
{"formula": "HfPdSn", "space_group": "P6_3mc", "property": "Bader charges", "method": {"name": "r²SCAN, with Bader's analysis of the density", "program": "our DFT code", "known_error": "In our tests on over 100 crystals, our DFT code's and VASP's mean charges of an element differed by 0.01 e in the median, and by about 0.3 e at most, in perchlorates, where our DFT code's match a calculation with all the electrons."}, "notes": ["A Bader charge is not an oxidation state: in a salt it's usually smaller, and in an alloy it also counts how the atoms share the space.", "Our own script averages the atoms' charges, and gives any maximum of the density on a bond between two like atoms of a non-metal or metalloid to those atoms.", "Electrons between the atoms, as in an electride, count as an atom's unless the density has a maximum there.", "The values leave out spin–orbit coupling."], "structure": {"cell": {"a": 4.478, "c": 6.899}, "sites": [["Hf", "2a", 0, 0, 0], ["Pd", "2b", "1/3", "2/3", 0.15], ["Sn", "2b", "1/3", "2/3", 0.76]], "relaxed_in": "r²SCAN", "starting_structure": "a calculated one from the Open Quantum Materials Database"}, "values": {"mean_charges_e": {"Hf": 1.59, "Pd": -1.25, "Sn": -0.34}, "mean_basin_volumes_Å3": {"Hf": 15.5, "Pd": 21.7, "Sn": 22.7}}, "ground_state": {"method": "r²SCAN", "program": "our DFT code", "energy_above_hull_meV_per_atom": 100, "magnetic_order": "none"}, "notes_on_the_results": {"notes": ["The remaining notes are on the crystal's structure and ground state.", "The crystal lies 100 meV per atom above another structure of this formula, a measured one (COD 1527754) in space group F-43m."]}, "run_times": {"this_property": ["Our DFT code, r²SCAN single point with Bader charges (6 atoms, 847 k-points): 35 s on 4 vCPUs (Intel Xeon)."]}}